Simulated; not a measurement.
{"formula": "Cs2VI5Cl", "space_group": "Cm", "property": "orbital make-up of the electronic states", "method": {"name": "r²SCAN+U+rVV10 (U = 1 eV on V), with Löwdin's projections of the states", "program": "our DFT code", "known_error": "In our tests on eleven compounds of Cr to Ni, VASP's U, which acts on other orbitals than our DFT code's, gave the d states 1 to 9 points more of the valence edge, in one made the lowest empty state another band's, and moved the d states' centre up by up to 0.4 eV and the anion's p down by up to 0.6 in the five where those were compared, while another choice of orbitals often changes a share by 10 to 60% of itself."}, "notes": ["Our DFT code projects the states on free atoms' orbitals, made orthogonal by Löwdin's method, and our own script averages over energy, so counts and shares are approximate.", "A shell's centre is the mean energy of the middle 80% of its filled states, over all its element's atoms, and its marks are the means around their 10% and 90% points. Its count includes its share of the bonds, so a formally empty shell has one too.", "Energies are from the Fermi level, and states are counted down to −17 eV. A shell may have gaps between its marks, so its centre is a mean and needn't be a level. Weight in a distant band can pull a mark far out, and the centre too.", "The U lowers the filled states of the shell that it acts on and raises the empty ones, so these figures depend on its size.", "Densities of states are of both spins, and are converged to about 5%, except beside narrow peaks and in dips. Those at the Fermi level are averaged over about 0.1 eV, so beside a steep edge they take in its tail.", "The empty d shell of Cs isn't projected on, though those of Ca, Sr and Ba are. So the other atoms' figures take in part of that weight, and can read up to about a fifth higher than they would beside one of those three.", "The rest of the states lies in shells that aren't named, such as most elements' outer s, or in no orbital, as between the atoms. Most metals' empty p shells aren't projected on, so their neighbours' counts and shares take in part of that weight.", "These states are calculated without spin–orbit coupling, which would split Cs 5p and I 5p.", "The remaining notes are on the crystal's structure and ground state.", "r²SCAN+U+rVV10 can choose the wrong magnetic order, or give one to a crystal that really has none.", "With a U, an order of the d orbitals can distort a crystal far more than it really does."], "caution": "The crystal's structure or ground state is in some doubt; see the notes after the results.", "values": {"filled_shells": {"Cs 5p": {"electrons_per_atom": 6.0, "centre_eV": -7.41, "lower_mark_eV": -7.5, "upper_mark_eV": -7.3}, "V 3d": {"electrons_per_atom": 3.5, "centre_eV": -2.11, "lower_mark_eV": -4.0, "upper_mark_eV": -0.5}, "I 5p": {"electrons_per_atom": 5.4, "centre_eV": -1.56, "lower_mark_eV": -3.1, "upper_mark_eV": -0.4}, "Cl 3p": {"electrons_per_atom": 5.5, "centre_eV": -3.04, "lower_mark_eV": -4.1, "upper_mark_eV": -1.3}}, "states_at_the_fermi_level_per_eV_per_atom": 0.31, "mean_states_per_eV_per_atom_in_ranges_from_the_fermi_level": {"−1.5 to 0 eV": 1.2, "−0.3 to 0 eV": 0.65, "0 to 0.3 eV": 0.37, "0 to 1.5 eV": 0.15}, "shares_at_the_fermi_level_percent": {"I 5p": 63, "V 3d": 31, "Cl 3p": 5, "the rest": 1}, "states_at_the_fermi_level_per_eV_per_atom_of_its_element": {"V 3d": 0.86, "I 5p": 0.35, "Cl 3p": 0.14}}, "structure": {"cell": {"a": 10.722, "b": 11.826, "c": 7.608, "beta": 133.26}, "sites": [["Cs", "4b", 0, 0.2377, 0], ["V", "2a", 0.4682, 0, 0.4718], ["I", "2a", 0.2647, 0, 0.9856], ["I", "2a", 0.7227, 0, 0.977], ["I", "2a", 0.7474, 0, 0.4995], ["I", "4b", 0.4937, 0.2332, 0.4932], ["Cl", "2a", 0.248, 0, 0.4526]], "relaxed_in": "r²SCAN+U+rVV10 (U = 1 eV on V)", "starting_structure": "a calculated one from the Alexandria database"}, "ground_state": {"method": "r²SCAN+U+rVV10", "program": "our DFT code", "energy_above_hull_meV_per_atom": 74, "magnetic_order": "ferromagnetic", "kind_of_order_is_decided_in_this_method": false}, "notes_on_the_results": {"notes": ["Within 1.5 eV of the Fermi level the density of states, per eV and atom and averaged over about 0.1 eV, is highest (1.57) at −0.60 eV. It stays above half of that from −1.73 to −0.18 eV, which reaches beyond those 1.5 eV. Unaveraged, it is under 0.002, as in a gap or a very light band, from about +0.96 to +1.56 eV.", "The remaining notes are on the crystal's structure and ground state.", "The crystal's relaxation began in space group I4mm with 9 atoms in the primitive cell, and didn't keep that symmetry.", "The magnetic order is undecided, since the lowest states are too close to rank with confidence.", "The electrons with a U may settle in several states, and this is the lowest that a search found in this cell.", "The crystal comes out as a metal with its U, which suits insulators: a U favours moments, and an order of charges or orbitals that would open a gap can be missed.", "Spin–orbit coupling takes the ground state's density of states at the Fermi level from 0.31 to 0.65 per eV per atom. So large a change may come from a sharp peak, and is then unreliable."]}, "run_times": {"this_property": ["Our DFT code, r²SCAN+U+rVV10 single point with density of states (9 atoms, 6×6×6 k-mesh, 11×11×11 k-mesh for the density of states, spin-polarised): 4.5 min on 16 vCPUs (AMD EPYC)."]}}